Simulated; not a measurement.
{"formula": "YScSb2", "space_group": "R-3m", "property": "plasma frequency and Fermi velocity", "method": {"name": "r²SCAN+rVV10", "program": "The DFT code and BoltzTraP2 26.3.1", "known_error": "In our tests on 28 metals, its plasma frequencies missed the measured ones by 13% in the median and were mostly too high, most of all in the magnets Fe and FeSn, at 1.7 and 2.6 times the measured."}, "notes": ["BoltzTraP2 interpolated the bands from 213 irreducible k-points. The sums over the Fermi surface are at 300 K, without spin–orbit coupling. The plasma frequency is Drude's, unscreened. All electrons are taken to have one mean free path λ, which isn't calculated. Correlations that make electrons heavier are left out."], "structure": {"cell": {"a": 4.261, "c": 20.841}, "sites": [["Y", "3a", 0, 0, 0], ["Sc", "3b", 0, 0, 0.5], ["Sb", "6c", 0, 0, 0.245]], "relaxed_in": "r²SCAN+rVV10", "starting_structure": "a calculated one from the Alexandria database"}, "values": {"plasma_frequency_eV": 2.52, "rms_fermi_velocity_1e5_m_per_s": 7.22, "resistivity_times_mean_free_path_1e-16_ohm_m2": 56.6, "lowest_plasma_frequency_eV": 2.52, "highest_plasma_frequency_eV": 2.54, "resistivity_times_mean_free_path_along_best_axis_1e-16_ohm_m2": 55.8, "resistivity_times_mean_free_path_along_worst_axis_1e-16_ohm_m2": 57.0}, "ground_state": {"method": "r²SCAN+rVV10", "program": "dft", "energy_above_hull_meV_per_atom": 9, "magnetic_order": "none"}, "notes_on_the_results": {"notes": ["The plasma frequency is 2.52 eV in the ab plane and 2.54 along c, with a root mean square of 2.52. On their own k-mesh, these sums have 0.13 states per eV and atom at the Fermi level.", "The resistivity times λ is 57.0 × 10⁻¹⁶ Ω m² in the ab plane and 55.8 along c, with a harmonic mean of 56.6."]}, "run_times": {"this_property": ["r²SCAN+rVV10 single point with band energies, 2 runs (4 atoms, 500 k-points): 10 s (bands at 98 k-points) and 11 s (bands at 213 k-points) on 4 vCPUs (AMD EPYC).", "r²SCAN+rVV10 single point with band energies (4 atoms, 500 k-points, bands at 320 k-points): 6 s on 16 vCPUs (AMD EPYC).", "BoltzTraP2, band interpolation and Boltzmann transport, 2 runs (4 atoms, 4 bands): 8 s (98 irreducible k-points) and 8 s (213 irreducible k-points) on 4 vCPUs (AMD EPYC).", "Together these used 4.1 vCPU-minutes."]}}